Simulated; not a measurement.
{"formula": "KHF", "space_group": "C2/m", "property": "electric field gradients and quadrupole couplings", "method": {"name": "r²SCAN+rVV10", "program": "dft", "known_error": "In our tests on 74 crystals, 83 quadrupole couplings of various elements lay typically 10% from the measured ones, and within 25% four times in five, though small ones can be far off."}, "notes": ["The gradients are for atoms at rest. Vzz is the tensor's principal value of largest size. A coupling is the size of eQVzz/h, for the isotope's tabulated quadrupole moment Q (Stone, IAEA, INDC(NDS)-0833, 2021).", "Our tests had no ²H.", "The remaining notes are on the crystal's structure and ground state.", "The gap in r²SCAN+rVV10 is typically 20 to 30% too narrow, by our tests."], "values": {"sites": {"K": {"Vzz_1e21_V_per_m2": 3.01, "asymmetry": 0.04, "Vzz_axis": "along a (towards a neighbouring F)", "isotope": "39K", "quadrupole_coupling_size_MHz": 4.39, "highest_NQR_line_MHz": 2.2}, "H": {"Vzz_1e21_V_per_m2": 2.89, "asymmetry": 0.01, "isotope": "2H", "quadrupole_coupling_size_MHz": 0.199, "highest_NQR_line_MHz": 0.15}, "F": {"Vzz_1e21_V_per_m2": 0.54, "asymmetry": 0.09}}}, "structure": {"cell": {"a": 14.915, "b": 3.658, "c": 3.694, "beta": 88.38}, "sites": [["K", "4i", 0.1599, 0, 0.2594], ["H", "4i", 0.4796, 0, 0.4421], ["F", "4i", 0.3347, 0, 0.2387]], "relaxed_in": "r²SCAN+rVV10", "starting_structure": "a calculated one from the Alexandria database"}, "ground_state": {"method": "r²SCAN+rVV10", "program": "dft", "energy_above_hull_meV_per_atom": 50, "magnetic_order": "none"}, "run_times": {"this_property": ["r²SCAN+rVV10 single point with electric field gradients (6 atoms, 384 k-points): 9 s on 4 vCPUs (Intel Xeon)."]}}